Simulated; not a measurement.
{"formula": "Ca5ZnO6", "space_group": "C2/m", "property": "point defect", "of": {"defect": "interstitial Zn"}, "method": {"name": "r²SCAN supercell at one k-point, searched from several starting structures in PBEsol, relaxed in VASP, given its energies by single points in our DFT code, corrected for its size, and set against HSE06's band edges", "program": "VASP 6.6.1 for the supercells' structures, with our DFT code for their energies, our DFT code for the band edges and the permittivity, and pydefect 0.10.1 for the correction", "known_error": "This sort of defect wasn't checked systematically, but donors' levels deeper than 0.1 eV were 0.4 eV from measured ones on average, and anion vacancies' 0.6 eV; formation energies were 0.5 eV off for Schottky and Frenkel pairs, nearly all in halides, and a like calculation of neutral oxygen vacancies was 0.8 eV off. All those tests but the oxygen vacancies' had VASP's energies for the supercells, and not our DFT code's. The cells weren't relaxed again in our DFT code, which would usually change the energies only slightly. A capture's relaxation and emission peak are more sensitive to that."}, "notes": ["Charges from +2 to 0 were calculated, in a supercell of 72 atoms whose images lie 10.0 Å apart. There, at one mean-value k-point, away from Γ, VASP relaxed seven defect structures with PBEsol, and then, with r²SCAN, the best at each charge that the defect held. A relaxation stops, often at its first step in the second functional, once it is predicted to gain under 4 meV more in the first or 8 meV in the second, and that gain is counted. One that runs out of steps may have up to 50 meV left. The size correction (after Kumagai and Oba) uses a static permittivity of 27 to 72 by axis.", "The remaining notes are on the crystal's structure and ground state.", "The gap in r²SCAN is typically 20 to 30% too narrow, by our tests."], "caution": "Some of these results are doubtful; see the notes after them.", "structure": {"cell": {"a": 5.769, "b": 10.009, "c": 5.758, "beta": 109.37}, "sites": [["Ca", "2a", 0, 0, 0], ["Ca", "4g", 0, 0.3361, 0], ["Ca", "4h", 0, 0.1672, 0.5], ["Zn", "2d", 0, 0.5, 0.5], ["O", "4i", 0.2589, 0, 0.7417], ["O", "8j", 0.2444, 0.3381, 0.7465]], "relaxed_in": "r²SCAN", "starting_structure": "a calculated one from the Alexandria database"}, "values": {"host_band_gap_eV": 5.14, "stable_charges": [2, 1, 0], "further_charges_may_be_stable": true, "transition_levels": [{"charges": "+2/+1", "above_valence_band_eV": 3.55, "below_conduction_band_eV": 1.6}, {"charges": "+1/0", "above_valence_band_eV": 3.79, "below_conduction_band_eV": 1.35}], "formation_energy_with_fermi_level_at_valence_band_top_eV": {"+2": -3.67, "+1": -0.13, "0": 3.66}, "formation_energy_with_fermi_level_in_mid_gap_eV": 1.47, "growth_for_these_energies": {"favours_the_defect": "most", "chemical_potentials_from_elements_at_0_K_eV": {"Zn": 0.0}, "in_equilibrium_with": ["the phases into which the crystal would decompose, in its place", "elemental Zn"]}, "opposite_growth": {"chemical_potentials_from_elements_at_0_K_eV": {"Zn": -2.17}, "in_equilibrium_with": ["the phases into which the crystal would decompose, in its place", "O₂ gas at 1000 K and 1 bar", "solid ZnO from the Materials Project"], "adds_to_formation_energy_eV": 2.17}, "unpaired_electrons": {"+2": 0, "+1": 1, "0": 0}, "capture_of_a_carrier": {"charge_before": 1, "captures": "hole", "zero_phonon_line_eV": 3.55, "relaxation_energy_eV": 1.25, "mean_phonon_energy_meV": 60, "huang_rhys_factor": null, "classical_barrier_to_nonradiative_capture_eV": null, "emission_peak_if_radiative_eV": 2.3, "emission_width_at_300_K_eV": 0.71}}, "ground_state": {"method": "r²SCAN", "program": "our DFT code", "energy_above_hull_meV_per_atom": 58, "magnetic_order": "none"}, "notes_on_the_results": {"notes": ["Aligned by the mean electrostatic potential, HSE06's valence-band top lies 0.73 eV below r²SCAN's, and its conduction-band bottom 0.24 eV above r²SCAN's, whose gap is 4.17 eV with the supercell's settings. Unless it is said below, a deep level stays put while those edges move, so its depth changes by that edge's shift.", "The formation energies and levels are from single points in our DFT code with r²SCAN, at the same k-point, on the structures that VASP relaxed: the perfect cell's and the defect's at charges of +2, +1 and 0. The elements' energies are our DFT code's too, as the chemical potentials are. The structures, the spins, the orbitals that decide which states count and the relaxation that follows a capture are VASP's. So are r²SCAN's own gap and band edges above, and the energy by which the perfect crystal traps a carrier, which therefore compares only roughly with the energies here.", "At a charge of +2, it has 3 O at 1.90 Å and 1 Zn at 2.29 Å, and one Zn atom has moved 1.1 Å away from it. At a charge of +1, with one unpaired electron and 48% of the atoms' spin on two Zn, it has 3 O at 1.98 Å and 1 Zn at 2.17 Å, and one Zn atom has moved 1.1 Å away from it. At a charge of 0, it has 3 O at 2.05 Å and 1 Zn at 2.09 Å, and one Zn atom has moved 1.0 Å away from it.", "These energies put the crystal 58 meV per atom above its competing phases of other formulas, so it is taken as level with them, which narrows the chemical potentials' range or fixes them.", "At a charge of +1 the defect can capture a hole from the valence-band top, which frees 3.55 eV. The atoms then move, by 2.4 amu^½ Å in mass-weighted distance, and give 1.25 eV to phonons, so the emission peaks at 2.30 eV. Of that relaxation, 0.45 eV is the correction for the cell's size, mostly for the ions' polarisation beyond it. The motion and its forces are only those within the cell. By the forces that set off that motion, the phonons' mean energy is 60 meV. That makes the band 0.64 eV wide at half its height in the cold, and 0.71 eV at 300 K. The classical barrier to capture and the Huang–Rhys factor are too sensitive to the small forces that were left on the initial structure to be given. Any error in HSE06's gap passes into these energies. Stiff modes rule the phonons' mean energy, so a Huang–Rhys factor made from it would be a lower bound. The hole is taken from its band's edge, though by this method it first traps itself in this crystal, by 0.58 eV, which would lower the zero-phonon line by as much. In our tests in GaN, this method's emission peaks were 0.15 to 0.9 eV too low.", "No run was made at a negative charge, since the search stops where PBEsol shows no level of the defect's own for more electrons, so such a state isn't ruled out.", "O₂ is taken as no richer than at 1000 K and 1 bar, and all else is at 0 K. With the Fermi level less than 1.84 eV above the valence-band top its energy is below zero, so it would form until it had pushed the Fermi level back. No growth is in equilibrium with so unstable a crystal. Its own atoms' chemical potentials are on average 0.06 eV higher than those that are used, and one element's may be many times that, which would shift the formation energies, but not the levels.", "Each charge's spin was chosen at a k-point that splits degenerate levels, and in PBEsol unless another came close there, so a higher one may be the true one. Only its likeliest places were calculated, so a lower one may have been missed. Only the nearest neighbours are listed, so longer bonds may be left out. HSE06 often makes so wide a gap too narrow, by a few tenths of an eV or, in the widest, by over 2 eV, so levels may lie further from one edge or both than is given, and one just inside the true gap may be missed. The edges' error also passes into the formation energies of charged states, and of those with a shallow or localised carrier."]}, "run_times": {"this_property": ["Our DFT code, r²SCAN single point, 5 runs: from 4 s (12 atoms, 4×4×4 k-mesh) to 2.3 min (73 atoms, 1 k-point, spin-polarised, charged cell) on 4 vCPUs, summing to 5.2 min.", "Our DFT code, HSE06 single point with band energies (12 atoms, 36 k-points, bands at 4 k-points): 48 s on 16 vCPUs (AMD EPYC).", "Our DFT code, r²SCAN single point with band energies (12 atoms, 5×5×5 k-mesh, bands at 4 k-points): 12 s on 4 vCPUs (AMD EPYC).", "Our DFT code, r²SCAN DFPT Γ-point phonons, permittivity and Born charges with their ground state (12 atoms, 4×4×4 k-mesh, further k-points of its own for the field's response): 31 s on 16 vCPUs (AMD EPYC).", "pydefect, finite-size charge corrections, 9 runs: 2 to 3 s each on 4 vCPUs (Intel Xeon), summing to 19 s.", "Its runs, timed or not, include those on the perfect crystal, and any on an element, but not those behind its hull of competing phases."]}}